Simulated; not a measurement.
{"formula": "BaCaMgAsP", "space_group": "Cmc2_1", "property": "infrared spectrum", "method": {"name": "r²SCAN+rVV10, from the harmonic vibrations at Γ and the Born charges, with the response to a field in r²SCAN", "program": "dft", "known_error": "In our tests of r²SCAN on 200 measured infrared and Raman lines of 41 crystals, half of the frequencies were within 1.6% and nine in ten within 7%, soft ones worst, but no intensity was compared with a measurement."}, "notes": ["By symmetry, the optical modes are 5A2, seen in Raman spectra alone; and 9A1 + 4B1 + 9B2, seen in both Raman and infrared spectra.", "Only a few kinds of bond are examined in naming a mode's motion, so it may also stretch others.", "The lines are at their harmonic, transverse frequencies. Stability away from Γ wasn't calculated. Intensities are areas, averaged over directions and for a mole of the formula as it's written. A relative one has the largest as 100, and is null where symmetry forbids the line. Brackets give the direction of the field that is absorbed. Only the main shares of the kinetic energy are given."], "caution": "Some of these results are doubtful; see the notes after them.", "structure": {"cell": {"a": 4.394, "b": 17.381, "c": 7.118}, "sites": [["Ba", "4a", 0, 0.2018, 0], ["Ca", "4a", 0, 0.0287, 0.309], ["Mg", "4a", 0, 0.4066, 0.1412], ["As", "4a", 0, 0.4443, 0.5171], ["P", "4a", 0, 0.1613, 0.5511]], "relaxed_in": "r²SCAN+rVV10", "starting_structure": "a calculated one from the Open Quantum Materials Database"}, "values": {"infrared_active_lines": 22, "strongest_line_cm-1": 327, "its_intensity_km_per_mol": 363, "total_intensity_km_per_mol": 2199, "highest_polar_longitudinal_frequency_cm-1": 360, "lines": [{"frequency_cm-1": 67, "symmetry": "A1 (∥ c)", "relative_intensity": 10, "raman_active": true, "kinetic_energy": "Ba 62%, As 21%"}, {"frequency_cm-1": 70, "symmetry": "A2", "relative_intensity": null, "raman_active": true, "kinetic_energy": "Ba 96%"}, {"frequency_cm-1": 82, "symmetry": "B1 (∥ a)", "relative_intensity": 10, "raman_active": true, "kinetic_energy": "Ba 53%, As 25%, Ca 17%"}, {"frequency_cm-1": 85, "symmetry": "B2 (∥ b)", "relative_intensity": 0, "raman_active": true, "kinetic_energy": "Ba 95%"}, {"frequency_cm-1": 88, "symmetry": "A1 (∥ c)", "relative_intensity": 2, "raman_active": true, "kinetic_energy": "Ba 69%"}, {"frequency_cm-1": 116, "symmetry": "A1 (∥ c)", "relative_intensity": 3, "raman_active": true, "kinetic_energy": "As 38%, Ca 36%"}, {"frequency_cm-1": 123, "symmetry": "B2 (∥ b)", "relative_intensity": 59, "raman_active": true, "kinetic_energy": "Ba 47%, As 45%"}, {"frequency_cm-1": 127, "symmetry": "B2 (∥ b)", "relative_intensity": 3, "raman_active": true, "kinetic_energy": "P 38%, As 32%, Mg 16%"}, {"frequency_cm-1": 131, "symmetry": "A2", "relative_intensity": null, "raman_active": true, "kinetic_energy": "As 97%"}, {"frequency_cm-1": 158, "symmetry": "A1 (∥ c)", "relative_intensity": 1, "raman_active": true, "kinetic_energy": "As 41%, Ca 25%, P 17%"}, {"frequency_cm-1": 161, "symmetry": "A2", "relative_intensity": null, "raman_active": true, "kinetic_energy": "P 59%, Mg 39%"}, {"frequency_cm-1": 161, "symmetry": "B1 (∥ a)", "relative_intensity": 7, "raman_active": true, "kinetic_energy": "As 41%, P 30%, Mg 22%"}, {"frequency_cm-1": 166, "symmetry": "A2", "relative_intensity": null, "raman_active": true, "kinetic_energy": "Ca 99%"}, {"frequency_cm-1": 170, "symmetry": "A1 (∥ c)", "relative_intensity": 33, "raman_active": true, "kinetic_energy": "P 55%, Ca 21%, As 18%"}, {"frequency_cm-1": 175, "symmetry": "B2 (∥ b)", "relative_intensity": 2, "raman_active": true, "kinetic_energy": "As 58%, Ca 20%, P 19%"}, {"frequency_cm-1": 181, "symmetry": "A1 (∥ c)", "relative_intensity": 33, "raman_active": true, "kinetic_energy": "Ca 70%, As 26%"}, {"frequency_cm-1": 186, "symmetry": "B2 (∥ b)", "relative_intensity": 7, "raman_active": true, "kinetic_energy": "Ca 52%, Mg 38%"}, {"frequency_cm-1": 200, "symmetry": "B1 (∥ a)", "relative_intensity": 99, "raman_active": true, "kinetic_energy": "Ca 63%, P 21%"}, {"frequency_cm-1": 208, "symmetry": "B2 (∥ b)", "relative_intensity": 3, "raman_active": true, "kinetic_energy": "P 42%, As 29%, Ca 19%"}, {"frequency_cm-1": 219, "symmetry": "A1 (∥ c)", "relative_intensity": 29, "raman_active": true, "kinetic_energy": "Mg 81%", "motion": "stretches Mg–As"}, {"frequency_cm-1": 223, "symmetry": "A1 (∥ c)", "relative_intensity": 72, "raman_active": true, "kinetic_energy": "P 64%, Mg 26%"}, {"frequency_cm-1": 231, "symmetry": "B2 (∥ b)", "relative_intensity": 53, "raman_active": true, "kinetic_energy": "P 61%, Ca 29%"}, {"frequency_cm-1": 266, "symmetry": "B2 (∥ b)", "relative_intensity": 12, "raman_active": true, "kinetic_energy": "Mg 44%, Ca 43%"}, {"frequency_cm-1": 289, "symmetry": "B2 (∥ b)", "relative_intensity": 64, "raman_active": true, "kinetic_energy": "Mg 73%", "motion": "stretches Mg–As"}, {"frequency_cm-1": 308, "symmetry": "A1 (∥ c)", "relative_intensity": 2, "raman_active": true, "kinetic_energy": "Mg 56%, P 33%"}, {"frequency_cm-1": 327, "symmetry": "B1 (∥ a)", "relative_intensity": 100, "raman_active": true, "kinetic_energy": "Mg 61%, P 38%", "motion": "stretches Mg–P"}, {"frequency_cm-1": 327, "symmetry": "A2", "relative_intensity": null, "raman_active": true, "kinetic_energy": "Mg 60%, P 39%", "motion": "stretches Mg–P"}]}, "ground_state": {"method": "r²SCAN+rVV10", "program": "dft", "energy_above_hull_meV_per_atom": 4, "magnetic_order": "none"}, "notes_on_the_results": {"notes": ["The second strongest line, at 200 cm⁻¹, is 99% as strong as the strongest, so a small error could make them change places.", "The Born charges, as means over directions and each element's atoms, are 2.66 for Ba, 2.07 for Ca, 1.65 for Mg, −3.12 for As and −3.26 for P. A line's dipole needn't follow from the mean Born charges, since their principal values run from 2.13 to 3.41 for Ba and from 1.63 to 2.34 for Ca.", "The remaining notes are on the crystal's structure and ground state.", "At its size, the gap in r²SCAN+rVV10 is typically 20 to 40% too narrow, by our tests, and can be under half the real one."]}, "run_times": {"this_property": ["r²SCAN+rVV10 finite-difference Γ-point phonons with their ground state (10 atoms, 120 k-points): 4.5 min on 16 vCPUs (Intel Xeon).", "r²SCAN DFPT permittivity and Born charges with their ground state (10 atoms, 120 k-points, further k-points of its own for the field's response): 30 s on 16 vCPUs (AMD EPYC).", "Together these used 81 vCPU-minutes."]}}